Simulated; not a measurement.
{"formula": "LiSr2(CN2)Br3", "space_group": "Fd-3m", "property": "point defect", "of": {"defect": "N vacancy"}, "method": {"name": "DD-RSH-CAM supercell at one k-point, with the atoms held where r²SCAN left them after a search in PBEsol, and corrected for its size", "program": "VASP 6.6.1, with our DFT code for the band gap and the permittivities, and pydefect 0.10.1 for the correction", "known_error": "Seven anion vacancies' levels were 0.2 eV from measured ones on average."}, "notes": ["Each charge's spin was chosen at a k-point that splits degenerate levels, and in PBEsol unless another came close there, so a higher one may be the true one.", "The remaining notes are on the crystal's structure and ground state.", "The gap in r²SCAN is typically 20 to 30% too narrow, by our tests."], "caution": "Some of these results are doubtful; see the notes after them.", "values": {"host_band_gap_eV": 6.71, "stable_charges": [1, 0, -1, -2], "transition_levels": [{"charges": "+1/0", "above_valence_band_eV": 5.33, "below_conduction_band_eV": 1.38}, {"charges": "0/-1", "above_valence_band_eV": 5.66, "below_conduction_band_eV": 1.05}, {"charges": "-1/-2", "above_valence_band_eV": 6.13, "below_conduction_band_eV": 0.58}]}, "structure": {"origin_choice": 2, "cell": {"a": 14.632}, "sites": [["Li", "16c", 0, 0, 0], ["Sr", "32e", 0.2783, 0.2783, 0.2783], ["C", "16d", 0.5, 0.5, 0.5], ["N", "32e", 0.4517, 0.4517, 0.4517], ["Br", "48f", 0.3211, 0.125, 0.125]], "relaxed_in": "r²SCAN", "starting_structure": "a calculated one from the Materials Project"}, "ground_state": {"method": "r²SCAN", "program": "our DFT code", "energy_above_hull_meV_per_atom": 0, "magnetic_order": "none"}, "notes_on_the_results": {"notes": ["Charges from +3 to −3 were calculated, in a supercell of 72 atoms whose images lie 10.3 Å apart. There, at one mean-value k-point, away from Γ, VASP relaxed 13 defect structures with PBEsol, and then, with r²SCAN, the best at each charge that the defect held. A relaxation stops, often at its first step in the second functional, once it is predicted to gain under 4 meV more in the first or 8 meV in the second, and that gain is counted. One that runs out of steps may have up to 50 meV left. The size correction (after Kumagai and Oba) uses a static permittivity of 12.5.", "VASP then ran DD-RSH-CAM on five of the defect's structures and on the perfect cell, with the atoms held. Those are the states that were stable in r²SCAN or might become so, and the hybrid hasn't tested any other charge. The valence-band top is the perfect cell's highest level, moved by r²SCAN's step from its k-point to the true top, and the gap of 6.7 eV is DD-RSH-CAM's by our DFT code. DD-RSH-CAM's share of exact exchange falls from 100% at short range to 30% at long range, which is the inverse of the crystal's electronic permittivity, and is half way between at 0.4 Å.", "As the Fermi level rises through the gap, the defect's charge goes from +1 to 0, then −1, then −2. (+1/0) lies 5.33 eV above the valence-band top and 1.38 eV below the conduction-band bottom. (0/−1) lies 5.66 eV above the valence-band top and 1.05 eV below the conduction-band bottom. (−1/−2) lies 6.13 eV above the valence-band top and 0.58 eV below the conduction-band bottom.", "Counting from the valence-band top, the study from r²SCAN's energies, in HSE06's gap of 5.2 eV, has (+1/0) at 4.23 eV; (0/−1) at 4.58 eV; (−1/−2) at 5.06 eV. That puts (+1/0) 1.00 eV, (0/−1) 0.65 eV and (−1/−2) 0.16 eV below HSE06's conduction-band bottom.", "At a charge of +1, its nearest C (at first 1.22 Å away) moves about 0.4 Å inwards. At a charge of 0, with one unpaired electron and 73% of the atoms' spin on one N and one C, its nearest C (at first 1.22 Å away) moves about 0.35 Å inwards. At a charge of −1, with two unpaired electrons and 71% of the atoms' spin on one C and one N, its nearest C (at first 1.22 Å away) moves about 0.4 Å inwards. At a charge of −2, with one unpaired electron and 74% of the atoms' spin on one C and one N, its nearest C (at first 1.22 Å away) moves about 0.4 Å inwards.", "At a charge of +1, DD-RSH-CAM leaves a force of 1.5 eV/Å, net of any in the perfect cell, on an atom, so that state might gain up to some tenths of an eV by relaxing.", "In r²SCAN another spin lay about as low at a charge of −1. The hybrid wasn't run with that spin, so such a charge may be more stable than it seems here.", "In the study in r²SCAN, the last electron at a charge of −1 and −2 is bound hardly more deeply, if at all, than one that traps itself in the perfect crystal, which gains 0.58 eV with its self-interaction avoided. So it may belong or pass to the host, and those charges may not be stable."]}, "run_times": {"this_property": ["Our DFT code, r²SCAN DFPT permittivity and Born charges with their ground state (36 atoms, 16 k-points, further k-points of its own for the field's response): 19 s on 16 vCPUs (AMD EPYC).", "Our DFT code, RPA@r²SCAN dielectric matrix at one q-point with its ground state (36 atoms, 1 k-point, 3,267 empty bands, 100 eV screening cutoff): 3.4 min on 16 vCPUs (Intel Xeon).", "Our DFT code, DD-RSH-CAM single point (36 atoms, 2×2×2 k-mesh): 3.0 min on 16 vCPUs (Intel Xeon).", "Our DFT code, r²SCAN single point (36 atoms, 16 k-points): 15 s on 4 vCPUs (Intel Xeon).", "Our DFT code, HSE06 single point (36 atoms, 2×2×2 k-mesh): 86 s on 16 vCPUs (Intel Xeon).", "Our DFT code, r²SCAN single point with band energies (36 atoms, 3×3×3 k-mesh, bands at 4 k-points): 48 s on 4 vCPUs (Intel Xeon).", "Our DFT code, r²SCAN DFPT Γ-point phonons, permittivity and Born charges with their ground state (36 atoms, 16 k-points, further k-points of its own for the field's response): 2.1 min on 16 vCPUs (Intel Xeon).", "pydefect, finite-size charge corrections, 19 runs: 2 to 3 s each on 4 vCPUs (AMD EPYC), summing to 47 s.", "Its runs, timed or not, include those on the perfect crystal, and the semilocal search for the defect's structures."]}}